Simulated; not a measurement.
{"formula": "Sr3TeO6", "space_group": "P2_1/c", "property": "effective masses", "method": {"name": "r²SCAN without spin–orbit coupling or phonons, as the bare bands' conductivity masses, averaged over each edge's carriers at 300 K", "program": "The DFT code and BoltzTraP2 26.3.1", "known_error": "We have no test on bands as narrow as its holes', whose masses depend strongly on the functional, and whose real carriers often hop as small polarons, while in our tests the electrons' masses of 12 semiconductors were 8% off HSE06's."}, "notes": ["A carrier's mass is the harmonic mean over directions.", "The distance to the next band is the least at one k-point, among the states within 0.1 eV of the edge.", "Coordinates of k are in the reciprocal axes of the conventional cell.", "The remaining notes are on the crystal's structure and ground state.", "The gap in r²SCAN is typically 20 to 30% too narrow, by our tests."], "caution": "The crystal's structure or ground state is in some doubt; see the notes after the results.", "structure": {"cell": {"a": 5.866, "b": 6.054, "c": 10.222, "beta": 124.85}, "sites": [["Sr", "2a", 0, 0, 0], ["Sr", "4e", 0.2605, 0.047, 0.7476], ["Te", "2d", 0.5, 0, 0.5], ["O", "4e", 0.185, 0.0423, 0.2816], ["O", "4e", 0.2768, 0.6779, 0.0433], ["O", "4e", 0.3895, 0.2374, 0.0602]], "relaxed_in": "r²SCAN", "starting_structure": "a calculated one from the Materials Project"}, "values": {"electron_mass_mₑ": 0.5, "electron_masses_by_direction_mₑ": {"along b": 0.47, "at 13° from a": 0.51, "at 13° from the normal to the ab plane": 0.53}, "electron_density_of_states_mass_mₑ": 0.49, "effective_density_of_conduction_states_at_300_K_per_cm3": 8.5e+18, "conduction_bottom_at": "Γ", "distance_to_the_next_conduction_band_eV": 0.24, "hole_mass_mₑ": 5.3, "hole_masses_by_direction_mₑ": {"along b": 4.1, "at 20° from the normal to the ab plane": 5.2, "at 20° from a": 7.5}, "hole_density_of_states_mass_mₑ": 9.6, "effective_density_of_valence_states_at_300_K_per_cm3": 7.5e+20, "valence_top_at": "zone-boundary point k = (0, 0.5, 0.5)", "distance_to_the_next_valence_band_eV": 0.0}, "ground_state": {"method": "r²SCAN", "program": "dft", "energy_above_hull_meV_per_atom": 6, "magnetic_order": "none"}, "notes_on_the_results": {"notes": ["Two bands meet at the valence top.", "The remaining notes are on the crystal's structure and ground state.", "The crystal lies 6 meV per atom above another structure of this formula, a measured one (COD 8104520) in space group P-1."]}, "run_times": {"this_property": ["r²SCAN single point with band energies, 5 runs (20 atoms, 36 k-points): from 13 s (bands at 63 k-points) to 37 s (bands at 320 k-points) on 16 vCPUs (AMD EPYC), summing to 1.9 min.", "r²SCAN single point with band energies (20 atoms, 36 k-points, bands at 1 k-point): 11 s on 4 vCPUs (AMD EPYC).", "BoltzTraP2, band interpolation and Boltzmann transport (20 atoms, 8 bands, 569 irreducible k-points): 5 s on 4 vCPUs (AMD EPYC).", "Together these used 32 vCPU-minutes."]}}